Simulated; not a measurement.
{"formula": "CuFe2S3", "space_group": "Pnma", "property": "relaxed structure and ground state", "method": {"name": "PBE+U (U = 3.5 eV on Fe)", "program": "dft", "in_general": "The crystal is relaxed with density functional theory in a plane-wave PAW code, using PBE+U, with spin. That is PBE, a GGA functional, with Dudarev's U of 2.4 eV on V, 2.8 eV on Cr, 3.9 eV on Mn, 3.5 eV on Fe, 3.32 eV on Co, 6.2 eV on Ni, 4.38 eV on Mo and 6.2 eV on W. DFT starts from a learned potential's guess (PET-MAD or PET-OMat) where that lies near the starting structure, and from the starting structure too where the guess goes far. A few collinear magnetic orders are tried wherever a moment survives, and the relaxation keeps the starting symmetry unless such an order, or an order of the orbitals, lowers it. All this is at 0 K, for perfectly ordered crystals, without zero-point energy, spin–orbit coupling or long-range dispersion forces. Each U acts on the metal's d orbitals, made orthogonal to its neighbours' orbitals. The values are those that Wang et al. use (2021, Sci. Rep. 11, 15496), but we refitted V's, Cr's and Fe's to measured enthalpies, since theirs act on other orbitals and are too strong on these. With a U the d electrons can settle in several states. So where a magnetic ion's electrons have a choice of orbitals, or a magnet has little or no gap, the DFT code searches for the lowest state within the cell. Where its orbitals have less symmetry than the crystal, the atoms are free to follow.", "caveats": ["The U was chosen for oxides and halides, and favours moments. In our tests of r²SCAN+U the alloy FeAl, which has no magnetic order, got 2.7 μB on Fe."]}, "notes": ["The U was chosen for oxides and halides, and favours moments. In our tests of r²SCAN+U the alloy FeAl, which has no magnetic order, got 2.7 μB on Fe."], "values": {"volume_Å3_per_atom": 20.13, "density_g_per_cm3": 3.73, "band_gap_eV": 0.0, "magnetic_order": "antiferromagnetic", "net_spin_moment_μB_per_formula_unit": 0.0, "largest_atomic_spin_moment_μB": 3.36}, "structure": {"cell": {"a": 6.338, "b": 11.471, "c": 6.646}, "sites": [["Cu", "4c", 0.1705, 0.25, 0.1012], ["Fe", "8d", 0.1735, 0.0881, 0.5819], ["S", "4c", 0.3137, 0.25, 0.4126], ["S", "8d", 0.204, 0.5926, 0.4156]], "relaxed_in": "PBE+U (U = 3.5 eV on Fe)", "starting_structure": "a measured one from the Crystallography Open Database", "before_relaxation": {"space_group": "Pnma", "cell": {"a": 6.22, "b": 11.1, "c": 6.46}, "sites": [["Cu", "4c", 0.1227, 0.25, 0.0836], ["Fe", "8d", 0.1366, 0.0871, 0.5852], ["S", "4c", 0.2577, 0.25, 0.4143], ["S", "8d", 0.233, 0.5846, 0.4116]]}}, "measured": ["Measured at an unlisted temperature: a = 6.220 Å, b = 11.100 Å and c = 6.460 Å (McCammon et al., American Mineralogist 77, 937, 1992; COD 9001495). The relaxed volume is 8.3% larger. In the measured cell, the relaxed fractional coordinates put the farthest atom 0.35 Å from its measured place. One Fe atom's nearest Fe in the measured crystal lies at 2.80 Å, and in the relaxed one those two lie 3.18 Å apart. Either the calculation or the measurement may be at fault, since published coordinates are often much less sure than the cell."], "notes_on_the_results": {"notes": ["Relaxed CuFe₂S₃: space group Pnma, 24 atoms in the primitive cell, 20.13 Å³ per atom, 3.73 g/cm³", "Neighbours: Cu has 4 S (2 at 2.26 and 2 at 2.33 Å) [CuS₄ tetrahedron, angles 102 to 116°]. Fe has 4 S (2 at 2.35, 1 at 2.36 and 1 at 2.39 Å) [FeS₄ tetrahedron, angles 96 to 116°]. S1 has 2 Cu at 2.26 Å and 2 Fe at 2.35 Å. S2 has 1 Cu at 2.33 Å and 3 Fe (1 at 2.35, 1 at 2.36 and 1 at 2.39 Å). The shortest Fe–Fe distance is 3.18 Å, Cu–Fe 3.69 Å and Cu–Cu 3.74 Å.", "Formation energy: not given, since in PBE+U it is measured from an energy of Fe fitted to oxides and halides, which may not hold here. In our tests in r²SCAN+U such fitted energies put FeS₂, MoS₂, VN, WC and NiAl 0.3 to 0.6 eV per atom above their measured enthalpies.", "Energy above competing phases: not given, for the same reason.", "Magnetism: antiferromagnetic, with no net moment. Spins are opposed in half of the Fe–Fe pairs at 3.18 Å and in all at 3.72 Å. The moments within atomic spheres, whose radii are about 0.4 of each atom's shortest bond and so grow with it, are Fe ±3.36 and ±3.33; S2 ±0.03 μB.", "This is the lowest state found from 36 collinear starts. On the structure relaxed from parallel spins, rougher runs with fewer k-points give the states these energies in meV per Fe, by the share of Fe–Fe pairs that are opposed: this order (half at 3.25 Å, all at 3.76 Å and half at 3.83 Å), −17.4; none at 3.25 Å, all at 3.76 Å and all at 3.83 Å, −13.3; half at 3.25 Å, half at 3.76 Å and half at 3.83 Å, −9.8; all at 3.25 Å, none at 3.76 Å and none at 3.83 Å, −7.7; parallel, 0. With each relaxed and with the full k-points, this state lies 33 meV per Fe below parallel spins. The list leaves out further states, from −5.9 up.", "This order strains the crystal by up to 0.6% and shifts atoms by up to 0.02 Å, which is averaged out in the structure above.", "Occupations of the d shells' natural orbitals, out of 1 for each spin, with U = 3.5 eV on Fe: Fe, majority 1.00, 0.99 × 3, 0.98 and minority 0.90, 0.19, 0.15, 0.10, 0.07.", "These electrons may settle in several states, and the search for others didn't end, so a lower one may have been missed.", "Band gap (PBE+U): none, so it is a metal. The density of states at the Fermi level, averaged over about 0.1 eV, is 0.46 per eV per atom."], "on_the_method": {"caveats": ["Formation energy: not given, since in PBE+U it is measured from an energy of Fe fitted to oxides and halides, which may not hold here. In our tests in r²SCAN+U such fitted energies put FeS₂, MoS₂, VN, WC and NiAl 0.3 to 0.6 eV per atom above their measured enthalpies."]}}, "run_times": {"this_calculation": ["PBE+U single point, 4 runs: from 19 s (24 atoms, 64 k-points, light settings) to 2.7 min (48 atoms, 6 k-points, spin-polarised, light settings) on 4 vCPUs, summing to 4.1 min.", "PBE+U single point, 37 runs (spin-polarised): from 15 s (24 atoms, 64 k-points, light settings) to 14 min (48 atoms, 96 k-points) on 16 vCPUs, summing to 83 min.", "PBE+U search for the lowest filling of the orbitals (24 atoms, 8 k-points, spin-polarised, light settings): 4.4 min on 4 vCPUs (AMD EPYC).", "PBE+U single point, with its SCF unconverged (24 atoms, 24 k-points, spin-polarised): 1.9 min on 4 vCPUs (AMD EPYC).", "PBE+U single point, 2 runs (24 atoms, spin-polarised): 3.3 min (24 k-points) and 8.0 min (64 k-points, light settings) on 16 vCPUs.", "PBE+U relaxation, 3 runs (spin-polarised): from 30 s (24 atoms, 72 k-points, 2 steps) to 7.3 min (48 atoms, 54 k-points, 6 steps) on 16 vCPUs, summing to 8.7 min.", "PBE+U search for the lowest filling of the orbitals, with its SCF unconverged (48 atoms, 4 k-points, spin-polarised, light settings): 3.8 min on 4 vCPUs (Intel Xeon).", "PBE+U single point with band energies (48 atoms, 96 k-points, bands at 93 k-points, spin-polarised): 6.2 min on 16 vCPUs (Intel Xeon).", "Together these used 30 vCPU-hours."]}}